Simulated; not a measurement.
{"formula": "CaZrPt2As2", "space_group": "P6_3/mmc", "property": "band gap", "method": {"name": "HSE06, without phonons or spin–orbit coupling, but for the values that name the coupling", "program": "dft", "known_error": "In our tests HSE06 closed several narrow gaps, of up to 0.3 eV, and an optical one of 0.75 eV. A zero can also be false where the real crystal has a lower symmetry."}, "values": {"band_gap_eV": 0.0, "band_gap_with_spin_orbit_eV": 0.0}, "structure": {"cell": {"a": 4.208, "c": 15.458}, "sites": [["Ca", "2a", 0, 0, 0], ["Zr", "2b", 0, 0, 0.25], ["Pt", "4f", "1/3", "2/3", 0.1544], ["As", "4f", "1/3", "2/3", 0.6196]], "relaxed_in": "r²SCAN", "starting_structure": "a calculated one, made by putting other elements into a structure from the Materials Project or the Crystallography Open Database and relaxing it with the learned potential PET-OMat"}, "ground_state": {"method": "r²SCAN", "program": "dft", "energy_above_hull_meV_per_atom": 35, "band_gap_eV": 0.0, "band_gap_with_spin_orbit_eV": 0.0, "magnetic_order": "none"}, "notes_on_the_results": {"notes": ["When HSE06 is made self-consistent with spin–orbit coupling, there is still no gap."]}, "run_times": {"this_property": ["HSE06 single point with band energies (12 atoms, 98 k-points, bands at 7 k-points): 62 s on 16 vCPUs (AMD EPYC).", "r²SCAN+SOC single point with band energies (12 atoms, 192 k-points, with a search for the band edges over many further k-points): 17 s on 16 vCPUs (AMD EPYC).", "HSE06+SOC single point with band energies (12 atoms, 98 k-points, bands at 1 k-point): 3.5 min on 32 vCPUs (AMD EPYC).", "Together these used 2.2 vCPU-hours."]}}